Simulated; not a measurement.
{"formula": "HfNiB3", "space_group": "Cmcm", "property": "plasma frequency and Fermi velocity", "method": {"name": "r²SCAN", "program": "The DFT code and BoltzTraP2 26.3.1", "known_error": "In our tests on 28 metals, its plasma frequencies missed the measured ones by 13% in the median and were mostly too high, most of all in the magnets Fe and FeSn, at 1.7 and 2.6 times the measured."}, "notes": ["BoltzTraP2 interpolated the bands from 540 irreducible k-points. The sums over the Fermi surface are at 300 K, without spin–orbit coupling. The plasma frequency is Drude's, unscreened. All electrons are taken to have one mean free path λ, which isn't calculated. Correlations that make electrons heavier are left out.", "These are the figures of the magnetic order that is given, and can change much with that order."], "caution": "The crystal's structure or ground state is in some doubt; see the notes after the results.", "values": {"plasma_frequency_eV": 2.89, "rms_fermi_velocity_1e5_m_per_s": 3.34, "resistivity_times_mean_free_path_1e-16_ohm_m2": 21.7, "lowest_plasma_frequency_eV": 2.39, "highest_plasma_frequency_eV": 3.42, "resistivity_times_mean_free_path_along_best_axis_1e-16_ohm_m2": 15.3, "resistivity_times_mean_free_path_along_worst_axis_1e-16_ohm_m2": 37.4}, "structure": {"cell": {"a": 3.347, "b": 17.904, "c": 3.09}, "sites": [["Hf", "4c", 0, 0.0778, 0.25], ["Ni", "4c", 0, 0.7922, 0.25], ["B", "4c", 0, 0.3705, 0.25], ["B", "4c", 0, 0.475, 0.25], ["B", "4c", 0, 0.6787, 0.25]], "relaxed_in": "r²SCAN", "starting_structure": "a calculated one from the Alexandria database"}, "ground_state": {"method": "r²SCAN", "program": "dft", "energy_above_hull_meV_per_atom": 97, "magnetic_order": "antiferromagnetic", "kind_of_order_is_decided_in_this_method": false}, "notes_on_the_results": {"notes": ["The plasma frequency is 3.42 eV along c, 2.75 along a and 2.39 along b, with a root mean square of 2.89. On their own k-mesh, these sums have 0.26 states per eV and atom at the Fermi level.", "The resistivity times λ is 15.3 × 10⁻¹⁶ Ω m² along c, 21.8 along a and 37.4 along b, with a harmonic mean of 21.7.", "The remaining notes are on the crystal's structure and ground state.", "The magnetic order is undecided, since the lowest states are too close to rank with confidence. DFT often gives a metal weak moments that the real one lacks, so this one's may not be real."]}, "run_times": {"this_property": ["r²SCAN single point with band energies, 5 runs (20 atoms, 480 k-points, spin-polarised): from 31 s (bands at 90 k-points) to 86 s (bands at 320 k-points) on 16 vCPUs (AMD EPYC), summing to 4.8 min.", "BoltzTraP2, band interpolation and Boltzmann transport, 3 runs (20 atoms): from 5 s (10 bands, 90 irreducible k-points) to 7 s (14 bands, 540 irreducible k-points) on 4 vCPUs (AMD EPYC), summing to 18 s.", "Together these used 78 vCPU-minutes."]}}